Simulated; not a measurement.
{"formula": "Ni7Ge4", "space_group": "Imm2", "property": "surface energy and work function", "of": {"face": "(1 4 1)", "terminations": ["NiGe, with NiGe2 at 1.39 Å beneath it as cut", "NiGe, with 4 Ni at 0.37 Å beneath it as cut"]}, "method": {"name": "r²SCAN on a slab", "program": "dft", "known_error": "In our r²SCAN tests, work functions were 0.2 eV too low on average and up to 0.7 (37 faces of 16 crystals), and five elements' mean surface energies within 21% of measurement; compounds' are untested."}, "notes": ["The slab has no spin, so any moment that Ni would take up at the face is left out.", "The surface stress is rough: in our test on one face of a metal, it went from 0.8 to 1.9 N/m with the mesh and the thickness.", "The cut isn't flat, but goes round some atoms.", "The cut breaks 36.4 Ni–Ge (2.26 to 2.77 Å) and 22.7 Ni–Ni (2.44 to 2.62 Å) bonds per nm², for the two new faces together.", "The slab's two sides differ, so its energy and stress are their means, and any pair of numbers is in the order of the terminations.", "The slab is bare and stoichiometric. A learned potential (PET-OMat) chose its cut and starting positions, from which r²SCAN relaxed it, with its middle held. A reconstruction may have been missed, and no other thickness was tried."], "caution": "Some of these results are doubtful; see the notes after them.", "values": {"mean_surface_energy_J_per_m2": 1.61, "work_function_eV": [4.75, 4.84], "mean_tensile_surface_stress_averaged_over_directions_N_per_m": 1.9, "outer_atoms_move_out_from_slab_middle_A": [{"Ge": -0.21, "Ni": -1.78}, {"Ni": -0.24, "Ge": -0.09}]}, "structure": {"cell": {"a": 3.91, "b": 9.964, "c": 6.798}, "sites": [["Ni", "2a", 0, 0, 0], ["Ni", "4d", 0, 0.1245, 0.3368], ["Ni", "4d", 0, 0.2433, 0.6673], ["Ni", "4d", 0, 0.3778, 0.3288], ["Ge", "2a", 0, 0, 0.6512], ["Ge", "2b", 0, 0.5, 0.6939], ["Ge", "4d", 0, 0.2484, 0.0005]], "relaxed_in": "r²SCAN", "starting_structure": "a calculated one from the Materials Project", "slab": {"atoms": 66, "thickness_A": 12.0, "surface_cell": {"a": 7.84, "b": 8.41, "gamma": 89.8}}}, "ground_state": {"method": "r²SCAN", "program": "dft", "energy_above_hull_meV_per_atom": 26, "magnetic_order": "none"}, "notes_on_the_results": {"notes": ["Relaxing forms new Ni–Ge bonds of 2.33 Å in place of severed ones.", "It moves Ni atoms by up to 2.6 Å, so the values are of a face that has rearranged, and may no longer end as it was cut.", "Another cut of this face gives 1.59 J/m², as the mean of its two sides.", "The remaining notes are on the crystal's structure and ground state.", "Learned potentials relaxed some other structures of this formula and put them higher, and DFT didn't calculate them, so one may still be lower."]}, "run_times": {"this_property": ["The learned potential PET-OMat, first guess at the structure, which DFT may not use (11 atoms): 8 s on 4 vCPUs (Intel Xeon).", "The learned potential PET-OMat, screening and relaxations of candidate slabs, 4 runs (at most 112 atoms): from 36 s (1 face) to 4.2 min (15 faces) on 16 vCPUs, summing to 7.0 min.", "r²SCAN relaxation in a fixed cell (66 atoms, 24 k-points, cell with vacuum, 4 steps): 7 s on one H100 GPU.", "r²SCAN relaxation in a fixed cell (66 atoms, 25 k-points, cell with vacuum, 4 steps): 2.1 min on 16 vCPUs (AMD EPYC).", "r²SCAN single point, 2 runs (66 atoms, cell with vacuum): 7 s (49 k-points) and 8 s (48 k-points) on one H100 GPU.", "r²SCAN single point, 2 runs (11 atoms): 2.5 min (1,666 k-points) and 4.6 min (1,632 k-points) on 4 vCPUs (Intel Xeon 6975P-C).", "r²SCAN single point (11 atoms, 1,617 k-points): 2.3 min on 16 vCPUs (AMD EPYC).", "r²SCAN relaxation in a fixed cell, 2 runs (66 atoms, 25 k-points, cell with vacuum): 4.5 min (7 steps) and 6.9 min (11 steps) on 16 vCPUs (AMD EPYC).", "r²SCAN single point, 2 runs (66 atoms, 49 k-points, cell with vacuum): 3.0 to 3.6 min each on 16 vCPUs (AMD EPYC).", "Together these used 8.3 vCPU-hours and 22 s of an H100.", "These runs were for 4 cuts of its faces together."]}}